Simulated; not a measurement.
{"formula": "Mn2V2O7", "space_group": "P2_1/c", "property": "band gap", "method": {"name": "HSE06, without phonons or spin–orbit coupling", "program": "dft", "known_error": "In our tests on 44 magnetic insulators of 3d metals, HSE06 missed the measured gap, mostly an edge of absorption, by 0.7 eV on average, and was usually too wide."}, "notes": ["Whether the gap is direct is judged in the zone of the magnetic cell, which is twice as large as the crystal's primitive cell and folds its bands.", "Excitations within a partly filled d shell can absorb light far below this gap.", "The remaining notes are on the crystal's structure and ground state.", "r²SCAN+U can choose the wrong magnetic order, or give one to a crystal that really has none."], "caution": "The crystal's structure or ground state is in some doubt; see the notes after the results.", "structure": {"cell": {"a": 4.957, "b": 10.43, "c": 5.445, "beta": 97.53}, "sites": [["Mn", "4e", 0.3935, 0.1536, 0.5977], ["V", "4e", 0.1448, 0.6192, 0.3338], ["O", "2a", 0, 0, 0], ["O", "4e", 0.1188, 0.2142, 0.2859], ["O", "4e", 0.2958, 0.5421, 0.1126], ["O", "4e", 0.3864, 0.6926, 0.5418]], "relaxed_in": "r²SCAN+U (U = 1.7 eV on Mn and 1 eV on V)", "starting_structure": "a calculated one from the Alexandria database"}, "values": {"band_gap_eV": 2.67, "gap_type": "indirect, but nearly direct", "least_direct_gap_eV": 2.69, "sizes_of_the_largest_moments_within_atomic_spheres_μB": {"Mn": 4.17}}, "measured": ["Measured on Mn2V2O7 (beta, monoclinic thortveitite-like, C2/m): band gap 1.75 eV (powder, UV-vis diffuse reflectance).", "Measured on Mn2V2O7 (alpha, triclinic, P-1): ordered moment 5.19 μB (single crystal, for Mn, 4 K, single-crystal neutron diffraction refinement).", "Measured on Mn2V2O7 (phase not stated): smallest direct gap 1.75 eV (film, optical, Tauc plot).", "Measured on Mn2V2O7 (phase not stated): smallest direct gap 1.75 eV (film, UV-visible absorption)."], "ground_state": {"method": "r²SCAN+U", "program": "dft", "energy_above_hull_meV_per_atom": 6, "band_gap_eV": 1.79, "magnetic_order": "antiferromagnetic"}, "notes_on_the_results": {"notes": ["The remaining notes are on the crystal's structure and ground state.", "The crystal lies 6 meV per atom above another structure of this formula, a measured one (COD 9009314) in space group C2/m."]}, "run_times": {"this_property": ["HSE06 single point with band energies (44 atoms, 12 k-points, bands at 8 k-points, spin-polarised): 63 s on 32 vCPUs (AMD EPYC)."]}}